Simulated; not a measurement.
{"formula": "LiLaGe2", "space_group": "Pnma", "property": "Seebeck coefficient against doping and temperature", "of": {"carriers": "electrons"}, "method": {"name": "Boltzmann equation at a constant relaxation time, on HSE06's bands with spin–orbit coupling, as our own script fitted them to its levels and r²SCAN's", "program": "The DFT code and BoltzTraP2 26.3.1", "known_error": "In our tests on five undoped semimetals at 300 K, it had the wrong sign in two, and missed the measured coefficients by 8 to 79 μV/K, while it gave another, Fe₂VAl, a false gap of about 1 eV. In later tests with the DFT code on ScAs and WSi₂, whose bands overlap by over 1 eV, it had the right signs, and missed their small coefficients by up to 7 μV/K. Our only test on a doped crystal whose bands overlap by over 0.1 eV in r²SCAN was Cu₃SbSe₄, which is really a semiconductor, and there it missed measured coefficients by up to 370 μV/K. Our checks add no k-points between the lines that a note describes, so a value can occasionally be off by several times what they show, above all where many bands cross near an edge, as in a supercell."}, "notes": ["Each mass is that of one parabolic band with as many electrons and the same conductivity or Seebeck coefficient. Those are of the electrons alone, and count the undoped crystal's own among them.", "The values without an axis are for grains of all orientations side by side.", "While one sign of carrier conducts, the coefficient depends on how the relaxation time changes with energy, and not on its length. The second set of values has scattering in proportion to the density of states, which in doped crystals missed measurements by more, nearly always falling short, and sometimes had the wrong sign. Among undoped semimetals it had the measured sign in CoSi, NbP, NbAs, TaAs and ScAs, but on r²SCAN's bands not in Fe₂VAl.", "Doping only moves the Fermi level in the static crystal's bands, which is crude at 10²¹ per cm³. Phonon drag and polarons are left out, and whether the crystal can be so doped or so heated isn't calculated."], "caution": "Some of these results are doubtful; see the notes after them.", "structure": {"cell": {"a": 7.907, "b": 4.012, "c": 10.915}, "sites": [["Li", "4c", 0.0064, 0.25, 0.1113], ["La", "4c", 0.3613, 0.25, 0.8662], ["Ge", "4c", 0.282, 0.25, 0.5706], ["Ge", "4c", 0.3394, 0.25, 0.1815]], "relaxed_in": "r²SCAN", "starting_structure": "a measured one from the Crystallography Open Database"}, "values": {"net_doping_per_cm3": [1e+18, 1e+19, 1e+20, 1e+21], "seebeck_coefficient_microvolt_per_K": {"300 K": [4, 4, 4, 1], "600 K": [5, 5, 5, -5], "900 K": [0, 0, -1, -14]}, "seebeck_coefficient_with_scattering_by_density_of_states_microvolt_per_K": {"300 K": [5, 5, 5, -13], "600 K": [-3, -4, -4, -16], "900 K": [-8, -8, -9, -14]}, "seebeck_coefficient_by_axis_microvolt_per_K": {"a": {"300 K": [-10, -10, -8, 9], "600 K": [-11, -11, -9, -1], "900 K": [-18, -18, -18, -17]}, "b": {"300 K": [10, 10, 9, -3], "600 K": [10, 10, 9, -10], "900 K": [4, 4, 3, -17]}, "c": {"300 K": [7, 7, 7, 1], "600 K": [12, 12, 11, 2], "900 K": [10, 10, 9, 1]}}, "conductivity_over_relaxation_time_1e18_per_ohm_m_s": {"300 K": [90, 90, 89, 87], "600 K": [91, 91, 91, 89], "900 K": [93, 93, 93, 94]}, "conductivity_over_relaxation_time_by_axis_1e18_per_ohm_m_s": {"a": {"300 K": [71, 71, 72, 71], "600 K": [69, 69, 69, 70], "900 K": [67, 67, 68, 71]}, "b": {"300 K": [150, 150, 150, 140], "600 K": [150, 150, 150, 150], "900 K": [160, 160, 160, 160]}, "c": {"300 K": [50, 50, 50, 48], "600 K": [52, 52, 51, 49], "900 K": [53, 52, 52, 50]}}, "undoped_seebeck_coefficient_microvolt_per_K": {"300 K": 4, "600 K": 5, "900 K": 0}, "undoped_seebeck_coefficient_with_scattering_by_density_of_states_microvolt_per_K": {"300 K": 5, "600 K": -3, "900 K": -8}, "undoped_seebeck_coefficient_by_axis_microvolt_per_K": {"a": {"300 K": -10, "600 K": -11, "900 K": -18}, "b": {"300 K": 10, "600 K": 10, "900 K": 4}, "c": {"300 K": 7, "600 K": 12, "900 K": 10}}, "undoped_conductivity_over_relaxation_time_1e18_per_ohm_m_s": {"300 K": 90, "600 K": 91, "900 K": 93}, "undoped_conductivity_over_relaxation_time_by_axis_1e18_per_ohm_m_s": {"a": {"300 K": 71, "600 K": 69, "900 K": 67}, "b": {"300 K": 150, "600 K": 150, "900 K": 160}, "c": {"300 K": 50, "600 K": 52, "900 K": 53}}, "undoped_carriers_of_each_sign_per_cm3": {"300 K": 7.9e+20, "600 K": 8.3e+20, "900 K": 9e+20}, "fermi_level_above_the_conduction_band_bottom_eV": {"300 K": [0.34, 0.35, 0.36, 0.45], "600 K": [0.35, 0.35, 0.36, 0.46], "900 K": [0.35, 0.35, 0.36, 0.46]}, "conductivity_mass_in_electron_masses": {"300 K": [0.48, 0.48, 0.49, 0.54], "600 K": [0.49, 0.49, 0.5, 0.55], "900 K": [0.51, 0.51, 0.52, 0.57]}, "seebeck_mass_in_electron_masses": {"300 K": [0.7, 0.7, 0.71, 0.87], "600 K": [0.77, 0.77, 0.78, 0.91], "900 K": [0.83, 0.83, 0.84, 0.94]}, "highest_power_factor_over_relaxation_time_1e10_W_per_m_K2_s": {"600 K": 0.26, "900 K": 1.8}, "doping_at_that_power_factor_per_cm3": {"600 K": 1e+21, "900 K": 1e+21}, "seebeck_coefficient_at_that_power_factor_microvolt_per_K": {"600 K": -5, "900 K": -14}, "overlap_of_these_bands_eV": 0.58}, "ground_state": {"method": "r²SCAN", "program": "dft", "energy_above_hull_meV_per_atom": 0, "magnetic_order": "none"}, "notes_on_the_results": {"notes": ["The bands are r²SCAN's, corrected by a fit to HSE06's own levels at 50 k-points. Near the edges the fit misses a point that is left out of it by about 8 meV, on average.", "The bands have an overlap of 0.58 eV, against an overlap of 0.50 eV in r²SCAN with spin–orbit coupling. A narrow gap or an overlap can change much with the method, and these results with it. HSE06 was made self-consistent on a thin k-mesh, which can widen a narrow gap by about 0.05 eV. HSE06 places f bands only roughly, so these results would be unreliable if the narrow f bands of La lay near a band edge, which this calculation doesn't tell.", "Within 0.3 eV of their bottom, the conduction bands have minima at a point near k = (0, 0.29, 0) (2 valleys). Here k is in the reciprocal axes of the conventional cell. Valleys with a barrier of under 15 meV between them count as one. Where two bands cross, the interpolation can make the crossing look like a valley.", "The sums count the calculated bands' states within 1.2 eV of the band edges, with BoltzTraP2's limit on the Fermi function's argument (fd._FD_XMAX) set to 60. For the second set, our script finds the mean squared velocity at each energy in bins of 0.005 meV, on up to eight randomly shifted k-meshes.", "BoltzTraP2 interpolated the bands from 1,675 k-points that symmetry leaves distinct, and misses further points near the edges by about 4 meV. The crystal's lattice planes lie up to 10.9 Å apart, so each k-point near a band edge was put on a line of 12 across the zone, at right angles to those planes. As a check, the sums were repeated with lines of half as many, and with a Fourier series that is smoother from one line to the next, and on a coarser mesh of the interpolated bands, each time with other random shifts. That changes the given tables of Seebeck coefficients and conductivities by 4% or less, with a coefficient's size taken as at least 86 μV/K and at most 500.", "If the real crystal has a gap, even HSE06 may leave it too narrow or closed, since the structure was relaxed without one, which can move the bonds that set it.", "The undoped crystal's own electrons and holes change the coefficient by 10 μV/K or more up to 10²¹ per cm³ at 300 K, up to 10²¹ at 600 K and up to 10²¹ at 900 K, and the second set's often at heavier doping and lower temperature too. Those values, of which some even have their sign reversed, hang on the overlap, and on giving electrons and holes the same relaxation time.", "The undoped values hang on the overlap, and the coefficient above all on the assumption that electrons and holes have the same relaxation time. At 600 K the two sets disagree even in its sign, so the bands alone don't settle it.", "The highest power factor is sought among the dopings of 10¹⁷ to 10²¹ per cm³ that give the coefficient the carriers' own sign, and leave the Fermi level within 0.5 eV of the overlap. At 600 and 900 K it is still rising at one of those limits. At 300 K there is no such doping. At 600 and 900 K its coefficient is under 100 μV/K in size, so the carriers' own conduction of heat would leave a poor thermoelectric.", "The remaining notes are on the crystal's structure and ground state.", "Learned potentials relaxed some other structures of this formula and put them higher, and DFT didn't calculate them, so one may still be lower."]}, "run_times": {"this_property": ["r²SCAN+SOC single point with band energies, 14 runs (16 atoms, 162 k-points): from 37 s (bands at 13 k-points) to 2.9 min (bands at 84 k-points) on 16 vCPUs, summing to 22 min.", "Gaussian-process model of a hybrid's correction to the bands, 4 runs: 2 s each on 4 vCPUs (Intel Xeon), summing to 8 s.", "HSE06+SOC single point with band energies, 6 runs (16 atoms, 18 k-points, light settings): from 97 s to 4.5 min (both of those: bands at 6 k-points) on 32 vCPUs (Intel Xeon), summing to 18 min.", "r²SCAN+SOC single point with band energies, 12 runs (16 atoms, 162 k-points): from 88 s (bands at 84 k-points) to 4.2 min (bands at 83 k-points) on 16 vCPUs (Intel Xeon), summing to 35 min.", "BoltzTraP2, band interpolation and Boltzmann transport, 4 runs (16 atoms, 11 bands): from 30 s to 65 s (both of those: 1,675 irreducible k-points) on 4 vCPUs (AMD EPYC), summing to 3.1 min.", "BoltzTraP2, band interpolation and search for valleys (16 atoms, 11 bands, 676 irreducible k-points): 17 s on 4 vCPUs (AMD EPYC).", "Together these used 25 vCPU-hours."]}}